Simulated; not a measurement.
{"material": "amorphous Al₅₁Si₄₉ oxide", "family": "silicate glasses and oxynitrides", "design": {"base": "Al", "second": "Si", "second_percent": 49, "third": null, "third_percent": 0, "fourth": null, "fourth_percent": 0, "nitrogen": 0}, "nominal_atomic_percent": {"Al": 18.58, "O": 63.57, "Si": 17.85}, "method": "One cell of this glass, which learned potentials quenched from the melt and DFT then relaxed. One cell's values scatter about the glass's. Springs kept the hot anions from pairing. So fast a quench leaves more disorder than a real glass has, and the composition may really crystallise or unmix. VASP then calculated the cells in r²SCAN+rVV10 at one k-point, without spin. A cell counts as relaxed if no force is over 0.15 eV/Å. A learned potential proposes how the ions follow a strain or a field, and directions in which it slides are pinned. That can leave one cell's modulus a fifth too high. The moduli are Voigt's averages, an upper bound. Neighbours are counted within 1.32 times the cation's usual distance to its three nearest anions, and their means are over the cations. The mean bond length averages each kind of bond's median. The formation energy is from the elements' crystals and molecules, whose runs had their own cutoff and k-meshes, with no correction. The electrons' responses are plain r²SCAN's. The spectrum is of independent electrons on a finer mesh, with the empty bands raised by HSE06's shift. Tauc's line is fitted where α is 30,000 to 200,000 per cm, and no gap is given where it ends well below the cells' lowest transitions. The index is at 633 nm, from ε∞ in a finite field, with that spectrum's dispersion.", "check_against_measurements": {"summary": "Against measurements on dense films and bulk glasses of oxides and oxynitrides, this method's mean error, and its root-mean-square error in a change, were: density 1% low and 5% (45 cases); Young's modulus 18% low and 21% (29 cases); index 1% high and 3% (34 cases); dielectric constant κ 3% low and 37% (76 cases); Tauc gap 13% low and 23% (31 cases, and 1 with no value). Over amorphous materials of all sorts, they were 1% high and 2% for 50 bond lengths, and 1% high and 13% for 53 coordination numbers. No formation energy or thermal conductivity was compared.", "properties": {"density": {"bar": "met", "least_change_taken_as_resolved": "12%"}, "Young's modulus": {"bar": "missed, with an error in a change of 21% (23% among films), against a bar of 11% and 64% for predicting no change", "least_change_taken_as_resolved": "26%"}, "refractive index": {"bar": "missed, with an error in a change of 4.1% among films, against a bar of 3.5% and 19% for predicting no change", "least_change_taken_as_resolved": "7%"}, "dielectric constant κ": {"bar": "missed, with an error in a change of 37% (45% among films), against a bar of 15% and 90% for predicting no change", "least_change_taken_as_resolved": "57%"}, "Tauc gap": {"bar": "missed, with an error in a change of 23%, against a bar of 9% and 39% for predicting no change", "least_change_taken_as_resolved": "26%"}, "mean bond length": {"bar": "missed, with an error in a change of 2.7% among films, against a bar of 2% and 22% for predicting no change", "least_change_taken_as_resolved": "4%"}, "mean coordination number": {"bar": "missed, with an error in a change of 13% (15% among films), against a bar of 10% and 69% for predicting no change", "least_change_taken_as_resolved": "17%"}}}, "atoms_in_the_cell": {"Al": 18, "O": 61, "Si": 17}, "density_g_per_cm3": 2.481, "youngs_modulus_gpa": 84.643, "mean_coordination": 4.029, "mean_bond_length_angstrom": 1.71, "formation_energy_ev_per_atom": -3.034, "bulk_modulus_gpa": 57.315, "shear_modulus_gpa": 33.753, "failures": [], "structure_from_the_learned_potential": {"cubic_cell_side_angstrom": 10.924, "positions_angstrom": {"Al": [[10.698, 9.07, 5.522], [2.512, 9.588, 6.073], [10.707, 0.364, 7.099], [9.031, 5.147, 9.618], [0.505, 0.345, 9.721], [5.52, 6.698, 8.197], [1.396, 0.864, 1.628], [3.699, 0.371, 10.35], [9.421, 3.48, 6.845], [9.387, 8.669, 8.796], [5.27, 0.327, 6.152], [6.762, 6.828, 5.196], [6.937, 4.355, 7.257], [1.191, 4.959, 9.664], [5.91, 9.154, 3.924], [2.666, 6.713, 7.533], [0.293, 4.004, 3.003], [4.113, 4.292, 9.084]], "O": [[7.47, 1.062, 1.59], [3.689, 1.611, 9.089], [2.777, 2.792, 6.84], [8.438, 4.146, 8.243], [9.794, 3.904, 4.001], [0.535, 2.636, 1.571], [9.311, 8.822, 2.076], [6.22, 3.209, 0.946], [6.183, 9.785, 2.37], [3.202, 6.139, 3.445], [8.888, 8.955, 10.386], [4.014, 3.885, 2.358], [5.226, 7.52, 4.407], [0.949, 10.316, 6.092], [4.141, 4.08, 4.92], [2.235, 3.696, 9.041], [5.137, 8.302, 7.615], [3.27, 6.407, 5.978], [1.208, 1.151, 8.268], [6.827, 10.724, 6.545], [0.177, 10.691, 2.079], [10.543, 4.149, 10.19], [4.817, 10.469, 4.547], [3.797, 9.743, 9.579], [9.665, 6.649, 8.677], [8.945, 3.14, 1.088], [10.331, 4.957, 6.605], [10.335, 1.477, 10.412], [3.85, 10.465, 6.955], [3.86, 6.003, 8.566], [6.531, 6.089, 6.798], [9.385, 10.167, 5.996], [5.084, 0.382, 0.425], [7.9, 3.698, 5.838], [0.115, 8.728, 3.941], [7.414, 3.282, 3.225], [9.891, 6.792, 0.432], [5.546, 5.724, 1.204], [4.061, 4.058, 10.745], [1.799, 3.835, 3.809], [8.135, 8.634, 7.613], [7.706, 5.739, 4.266], [1.906, 0.457, 10.864], [7.382, 7.468, 1.096], [5.261, 2.038, 6.213], [2.873, 8.627, 4.689], [0.322, 5.506, 2.201], [0.887, 8.125, 1.551], [3.265, 1.552, 4.706], [9.996, 1.896, 6.887], [7.296, 8.621, 5.079], [1.503, 6.112, 10.862], [10.537, 10.136, 8.599], [2.812, 0.374, 2.516], [5.543, 4.077, 8.18], [10.765, 7.683, 6.571], [7.76, 5.209, 10.718], [2.553, 8.502, 7.577], [1.158, 6.006, 8.139], [5.26, 1.303, 2.826], [6.149, 6.91, 9.75]], "Si": [[3.968, 9.245, 8.119], [7.516, 2.682, 1.724], [2.44, 2.215, 8.302], [3.972, 0.702, 3.542], [6.676, 6.319, 0.207], [8.235, 4.208, 4.263], [10.315, 2.805, 0.343], [10.864, 9.149, 2.424], [7.889, 9.571, 6.357], [3.569, 7.179, 4.619], [3.229, 4.509, 3.611], [3.899, 2.694, 5.689], [8.841, 8.036, 0.766], [6.017, 0.334, 1.71], [0.483, 6.616, 1.08], [4.965, 4.215, 1.101], [10.627, 6.307, 7.36]]}}, "structure_relaxed_by_dft": {"cubic_cell_side_angstrom": 10.907, "positions_angstrom": {"Al": [[10.678, 9.06, 5.517], [2.51, 9.585, 6.041], [10.695, 0.369, 7.085], [9.016, 5.146, 9.609], [0.501, 0.344, 9.704], [5.515, 6.708, 8.185], [1.399, 0.879, 1.631], [3.687, 0.356, 10.34], [9.401, 3.477, 6.833], [9.384, 8.651, 8.786], [5.266, 0.332, 6.153], [6.742, 6.813, 5.196], [6.916, 4.336, 7.252], [1.194, 4.949, 9.649], [5.899, 9.131, 3.926], [2.654, 6.699, 7.51], [0.294, 4.005, 3.004], [4.108, 4.296, 9.069]], "O": [[7.473, 1.048, 1.578], [3.689, 1.589, 9.074], [2.79, 2.792, 6.833], [8.423, 4.146, 8.235], [9.773, 3.899, 3.991], [0.542, 2.638, 1.569], [9.295, 8.828, 2.074], [6.207, 3.192, 0.934], [6.179, 9.755, 2.372], [3.197, 6.126, 3.413], [8.866, 8.947, 10.368], [4.004, 3.849, 2.361], [5.214, 7.5, 4.405], [0.946, 10.31, 6.073], [4.149, 4.092, 4.913], [2.232, 3.683, 9.031], [5.132, 8.306, 7.604], [3.235, 6.393, 5.949], [1.205, 1.146, 8.252], [6.809, 10.694, 6.572], [0.182, 10.693, 2.094], [10.53, 4.15, 10.178], [4.818, 10.455, 4.546], [3.748, 9.712, 9.568], [9.658, 6.638, 8.674], [8.93, 3.14, 1.088], [10.302, 4.956, 6.581], [10.317, 1.482, 10.388], [3.836, 10.459, 6.94], [3.86, 6.001, 8.538], [6.511, 6.072, 6.796], [9.364, 10.151, 5.995], [5.084, 0.366, 0.414], [7.88, 3.694, 5.831], [0.11, 8.701, 3.939], [7.391, 3.264, 3.222], [9.873, 6.79, 0.439], [5.54, 5.702, 1.227], [4.04, 4.066, 10.731], [1.793, 3.829, 3.823], [8.132, 8.587, 7.602], [7.683, 5.731, 4.257], [1.898, 0.462, 10.85], [7.363, 7.466, 1.107], [5.28, 2.043, 6.198], [2.869, 8.623, 4.659], [0.345, 5.499, 2.19], [0.887, 8.133, 1.54], [3.278, 1.562, 4.696], [9.99, 1.901, 6.862], [7.273, 8.602, 5.082], [1.501, 6.126, 10.824], [10.525, 10.118, 8.583], [2.819, 0.38, 2.505], [5.516, 4.03, 8.156], [10.76, 7.68, 6.569], [7.757, 5.205, 10.723], [2.544, 8.486, 7.54], [1.158, 5.981, 8.121], [5.273, 1.295, 2.816], [6.13, 6.885, 9.745]], "Si": [[3.947, 9.235, 8.104], [7.503, 2.669, 1.717], [2.444, 2.204, 8.288], [3.98, 0.702, 3.535], [6.663, 6.307, 0.226], [8.214, 4.199, 4.253], [10.3, 2.806, 0.343], [10.85, 9.147, 2.426], [7.873, 9.547, 6.363], [3.553, 7.166, 4.591], [3.223, 4.498, 3.606], [3.914, 2.702, 5.682], [8.821, 8.035, 0.77], [6.02, 0.317, 1.699], [0.489, 6.619, 1.074], [4.951, 4.197, 1.106], [10.613, 6.299, 7.349]]}}, "run_times": ["melt and quench on the learned potential PET-MAD-S 1.6, 2 runs (99 atoms): 3,460 to 3,721 s each on 4 vCPUs (Intel Xeon).", "r²SCAN+rVV10 relaxation in VASP, 6 runs (96 to 99 atoms): 230 to 810 s each on 16 vCPUs (AMD EPYC, Intel Xeon).", "r²SCAN response to a field in VASP, 4 runs (96 to 99 atoms): 563 to 1,043 s each on 16 vCPUs (AMD EPYC, Intel Xeon).", "r²SCAN+rVV10 force constants in VASP, 4 runs (96 to 99 atoms): 433 to 552 s each on 16 vCPUs (AMD EPYC, Intel Xeon).", "r²SCAN+rVV10 elastic constants in VASP, 6 runs (96 to 99 atoms): 531 to 950 s each on 16 vCPUs (AMD EPYC, Intel Xeon).", "HSE06 levels in VASP, 4 runs (96 to 99 atoms): 93 to 117 s each on 16 vCPUs (AMD EPYC, Intel Xeon).", "r²SCAN optical spectrum in VASP, 4 runs (96 to 99 atoms): 354 to 503 s each on 16 vCPUs (AMD EPYC, Intel Xeon).", "melt and quench on the learned potential PET-MAD-S 1.6 (with VASP's single points, to correct its pressure), 4 runs (96 atoms): 4,427 to 5,344 s each on 4 vCPUs (AMD EPYC, Intel Xeon)."]}